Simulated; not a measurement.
{"formula": "CuAl2O4", "space_group": "I4_1/amd", "property": "relaxed structure and ground state", "method": {"name": "r²SCAN+D4", "program": "dft", "in_general": "The crystal is relaxed with density functional theory in a plane-wave PAW code, using r²SCAN+D4, with spin. That is r²SCAN, a meta-GGA functional, with the D4 correction for dispersion forces. DFT starts from a learned potential's guess (PET-MAD or PET-OMat) where that lies near the starting structure, and from the starting structure too where the guess goes far. A few collinear magnetic orders are tried wherever a moment survives, and the relaxation keeps the starting symmetry unless such an order lowers it. All this is at 0 K, for perfectly ordered crystals, without zero-point energy, spin–orbit coupling or a Hubbard U. D4 adds an attraction between pairs of atoms, whose strength goes by their elements, their numbers of neighbours and their estimated charges, and a term for triples. For many elements the pairs' strength can change abruptly with the number of neighbours, which put steps of up to 40 meV per atom in the energies of their measured crystals as we scaled the cells. Such steps turned up with Be, Na, Mg, K, Ca, Cr, Mn, Fe, Co, Ni, Rb, Sr, Tc, Ru, Pd, In, Sn, Cs, Ba, Eu, Re, Os, Tl and Pb, though seldom with some of them. Smaller ones, of up to about 7 meV per atom, also turned up with some of the other elements, most often Mo and W.", "caveats": ["It is calculated as a normal spinel, with all the Cu on the tetrahedral sites. Real samples are partly inverted."]}, "caution": "Some of these results are doubtful; see the notes after them.", "values": {"volume_Å3_per_atom": 9.25, "density_g_per_cm3": 4.65, "formation_energy_eV_per_atom": -2.559, "band_gap_eV": 0.48, "least_direct_gap_eV": 0.48, "magnetic_order": "antiferromagnetic", "net_spin_moment_μB_per_formula_unit": 0.0, "largest_atomic_spin_moment_μB": 0.69}, "structure": {"origin_choice": 2, "cell": {"a": 5.844, "c": 7.584}, "sites": [["Cu", "4a", 0, 0.75, 0.125], ["Al", "8d", 0, 0, 0.5], ["O", "16h", 0, 0.0382, 0.2524]], "relaxed_in": "r²SCAN+D4", "starting_structure": "a calculated one from the Materials Project", "before_relaxation": {"space_group": "Fd-3m", "origin_choice": 2, "cell": {"a": 8.062}, "sites": [["Cu", "8a", 0.125, 0.125, 0.125], ["Al", "16d", 0.5, 0.5, 0.5], ["O", "32e", 0.2645, 0.2645, 0.2645]]}}, "notes_on_the_results": {"notes": ["Relaxed CuAl₂O₄: space group I4_1/amd, 14 atoms in the primitive cell, 9.25 Å³ per atom, 4.65 g/cm³", "The crystal began in space group Fd-3m with 14 atoms in the primitive cell, and lost some of that symmetry.", "Neighbours: Cu has 4 O at 1.94 Å [CuO₄ tetrahedron, angles 104 to 120°]. Al has 6 O (2 at 1.89 and 4 at 1.92 Å) [AlO₆ octahedron, angles 81 to 99°]. O has 3 Al (1 at 1.89 and 2 at 1.92 Å) and 1 Cu at 1.94 Å. The shortest Al–Al distance is 2.80 Å, Cu–Al 3.20 Å and Cu–Cu 3.48 Å.", "Formation energy: −2.559 eV per atom, from fcc Cu (space group Fm-3m), fcc Al (space group Fm-3m) and O₂ molecules.", "Magnetism: antiferromagnetic, with no net moment. Spins are opposed in 3/4 of the Cu–Cu pairs at 3.48 Å. The spins form (120) layers 1.3 Å apart, two up and two down. In the usual cubic axes of the undistorted crystal, they are (310) layers. The moments within atomic spheres, whose radii are about 0.4 of each atom's shortest bond and so grow with it, are Cu ±0.69, O ±0.05 μB.", "This is the lowest state found from 15 collinear starts. On the structure to which parallel spins first relaxed, rougher runs with fewer k-points give the states these energies in meV per Cu, by the share of Cu–Cu pairs that are opposed: this order (3/4 at 3.49 Å and 5/12 at 6.67 Å), −15.0; 1/4 at 3.49 Å and 3/4 at 6.67 Å, −1.6; parallel, 0; 3/4 at 3.49 Å and 1/4 at 6.67 Å, +0.7; all at 3.49 Å and all at 6.67 Å, +30. With each relaxed and with the full k-points, this state lies 1.9 meV per Cu below parallel spins. The list leaves out further states, from +9.9 up.", "The starting symmetry leaves electrons in a partly filled degenerate level, which this order's lower symmetry splits. Parallel spins weren't found with the same distortion, so the small difference between the two may hold more than a coupling of the spins, and isn't counted as one.", "Band gap (r²SCAN+D4): 0.48 eV, direct. That is in the zone of the magnetic cell, which is 4 times as large as the crystal's primitive cell and folds its bands."]}, "run_times": {"this_calculation": ["r²SCAN+D4 single point, 2 runs (14 atoms, spin-polarised): 8 s (5×5×5 k-mesh, light settings) and 16 s (4×4×4 k-mesh) on 4 vCPUs.", "r²SCAN+D4 relaxation, 7 runs (spin-polarised): from 4 s (14 atoms, 7×7×7 k-mesh, 5 steps) to 2.9 min (56 atoms, 80 k-points, 11 steps) on 16 vCPUs (AMD EPYC), summing to 7.1 min.", "r²SCAN+D4 single point, 13 runs (14 atoms): from 3 s (5×5×5 k-mesh, light settings) to 38 s (9×9×9 k-mesh, spin-polarised) on 4 vCPUs, summing to 3.1 min.", "r²SCAN+D4 single point, 9 runs (spin-polarised): from 6 s (28 atoms, 108 k-points, light settings) to 46 s (56 atoms, 64 k-points, light settings) on 16 vCPUs, summing to 3.1 min.", "r²SCAN+D4 single point with band energies, 2 runs (56 atoms, 80 k-points, spin-polarised): 41 s (bands at 4 k-points) and 92 s (bands at 70 k-points) on 16 vCPUs.", "Together these used 3.5 vCPU-hours."]}}